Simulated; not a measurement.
{"formula": "Sc8Te3", "space_group": "C2/m", "property": "surface energy and work function", "of": {"face": "(1 0 0)", "terminations": ["Sc, with Sc at 0.41 Å and Sc at 0.51 Å beneath it as cut", "ScTe2, with Te at 0.65 Å beneath it as cut"]}, "method": {"name": "r²SCAN on a slab", "program": "dft", "known_error": "In our r²SCAN tests on four faces of Fe and Ni, work functions were 0.25 to 1.0 eV too low, and Fe's mean surface energy matched measurement; other magnets' are untested."}, "notes": ["Those differ slightly, which adds to the error of any difference between the runs, and can by itself fail a check.", "The slab was started in the crystal's magnetic order, and no other was tried at the face.", "The surface stress is rough: in our test on one face of a metal, it went from 0.8 to 1.9 N/m with the mesh and the thickness.", "The cut breaks 19.6 Sc–Sc (3.29 to 3.80 Å) and 16.2 Sc–Te (2.91 to 3.13 Å) bonds per nm², for the two new faces together.", "The slab's two sides differ, so its energy and stress are their means, and any pair of numbers is in the order of the terminations.", "The slab is bare and stoichiometric. A learned potential (PET-OMat) chose its cut and starting positions, from which r²SCAN relaxed it, with its middle held. A reconstruction may have been missed, and no other thickness was tried.", "The values leave out spin–orbit coupling."], "caution": "The crystal's structure or ground state is in some doubt; see the notes after the results.", "values": {"mean_surface_energy_J_per_m2": 1.01, "work_function_eV": [3.48, 3.67], "mean_tensile_surface_stress_averaged_over_directions_N_per_m": 0.7, "outer_atoms_move_out_from_slab_middle_A": [{"Sc": -0.17}, {"Te": 0.13, "Sc": -0.63}]}, "structure": {"cell": {"a": 29.044, "b": 3.86, "c": 22.417, "beta": 122.62}, "sites": [["Sc", "4i", 0.0073, 0, 0.4124], ["Sc", "4i", 0.0116, 0, 0.932], ["Sc", "4i", 0.0619, 0, 0.7846], ["Sc", "4i", 0.1509, 0, 0.69], ["Sc", "4i", 0.1676, 0, 0.348], ["Sc", "4i", 0.2017, 0, 0.9709], ["Sc", "4i", 0.2392, 0, 0.5424], ["Sc", "4i", 0.2773, 0, 0.8972], ["Sc", "4i", 0.288, 0, 0.3668], ["Sc", "4i", 0.3023, 0, 0.7453], ["Sc", "4i", 0.3282, 0, 0.1545], ["Sc", "4i", 0.3664, 0, 0.5627], ["Sc", "4i", 0.4077, 0, 0.0888], ["Sc", "4i", 0.426, 0, 0.9312], ["Sc", "4i", 0.4373, 0, 0.4466], ["Sc", "4i", 0.4602, 0, 0.785], ["Te", "4i", 0.0562, 0, 0.3267], ["Te", "4i", 0.1048, 0, 0.1868], ["Te", "4i", 0.1303, 0, 0.5377], ["Te", "4i", 0.1308, 0, 0.0301], ["Te", "4i", 0.2595, 0, 0.2207], ["Te", "4i", 0.4251, 0, 0.3069]], "relaxed_in": "r²SCAN", "starting_structure": "a calculated one from the Materials Project", "slab": {"atoms": 44, "thickness_A": 12.2, "surface_cell": {"a": 3.86, "b": 22.42, "gamma": 90.0}}}, "ground_state": {"method": "r²SCAN", "program": "dft", "energy_above_hull_meV_per_atom": 0, "magnetic_order": "ferrimagnetic", "kind_of_order_is_decided_in_this_method": false}, "notes_on_the_results": {"notes": ["Another cut of this face gives 0.97 J/m², as the mean of its two sides.", "The remaining notes are on the crystal's structure and ground state.", "The magnetic order is undecided, since the lowest states are too close to rank with confidence. DFT often gives a metal weak moments that the real one lacks, so this one's may not be real."]}, "run_times": {"this_property": ["The learned potential PET-OMat, first guess at the structure, which DFT may not use (44 atoms): 12 s on 4 vCPUs (Intel Xeon).", "The learned potential PET-OMat, screening and relaxations of candidate slabs, 3 runs (at most 96 atoms): from 2.1 min (1 face) to 7.5 min (10 faces) on 16 vCPUs, summing to 12 min.", "r²SCAN relaxation in a fixed cell, 5 runs (44 atoms, spin-polarised, cell with vacuum, 5 steps): from 9.5 min (20 k-points) to 21 min (30 k-points) on 16 vCPUs (AMD EPYC), summing to 63 min.", "r²SCAN relaxation in a fixed cell (88 atoms, 15 k-points, spin-polarised, cell with vacuum, 11 steps): 70 min on 32 vCPUs (AMD EPYC).", "r²SCAN single point, with its SCF unconverged (44 atoms, 56 k-points, spin-polarised, cell with vacuum): 3.1 h on 16 vCPUs (AMD EPYC).", "r²SCAN single point (44 atoms, 56 k-points, spin-polarised, cell with vacuum): 2.9 h on 32 vCPUs (Intel Xeon).", "r²SCAN single point, 7 runs (44 atoms, spin-polarised): from 8.9 min (42 k-points, cell with vacuum) to 20 min (224 k-points) on 16 vCPUs (AMD EPYC), summing to 95 min.", "r²SCAN single point, 2 runs (88 atoms, spin-polarised): 16 min (112 k-points) and 28 min (28 k-points, cell with vacuum) on 32 vCPUs.", "Together these used 248 vCPU-hours.", "These runs were for 6 cuts of its faces together."]}}